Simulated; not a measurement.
{"formula": "Cu2Ti3Sb(PO4)6", "space_group": "R3", "property": "band gap and magnetic moments under pressure", "method": {"name": "r²SCAN+U (U = 1.4 eV on Ti), from cells of slightly less and more volume with the shape and atoms relaxed, at 0 K", "program": "dft", "known_error": "In our tests of r²SCAN on nine mostly stiff crystals without moments, the gap's dE/d ln V was on average 1.0 eV from the measured one and its dE/dP 7 meV per GPa, though a soft crystal's error per GPa can be many times that, and those tests say nothing of a magnet's slopes."}, "notes": ["The slopes leave out spin–orbit coupling, which can change them.", "The remaining notes are on the crystal's structure and ground state.", "r²SCAN binds monovalent Cu in oxides too weakly against divalent Cu and the metal, by about 0.1 eV for each Cu atom in our test against measurement. So it makes Cu₂O unstable against CuO and Cu, though the real one is stable.", "r²SCAN+U can choose the wrong magnetic order, or give one to a crystal that really has none.", "A U can give moments to a compound with one d electron that really has none, as it does the metal SrVO₃, and VO₂, whose ions really pair."], "caution": "Some of these results are doubtful; see the notes after them.", "structure": {"cell": {"a": 8.612, "c": 21.101}, "sites": [["Cu", "3a", 0, 0, 0.0014], ["Cu", "3a", 0, 0, 0.494], ["Ti", "3a", 0, 0, 0.1356], ["Ti", "3a", 0, 0, 0.3506], ["Ti", "3a", 0, 0, 0.6357], ["Sb", "3a", 0, 0, 0.8526], ["P", "9b", 0.0001, 0.7085, 0.243], ["P", "9b", 0.0456, 0.373, 0.4099], ["O", "9b", -0.0058, 0.8082, 0.302], ["O", "9b", 0.0056, 0.8026, 0.1824], ["O", "9b", -0.0111, 0.1776, 0.6861], ["O", "9b", 0.022, 0.1846, 0.4118], ["O", "9b", 0.0287, 0.8421, 0.9142], ["O", "9b", 0.1495, 0.4627, 0.4722], ["O", "9b", 0.1655, 0.4679, 0.7409], ["O", "9b", 0.1596, 0.6754, 0.2438]], "relaxed_in": "r²SCAN+U (U = 1.4 eV on Ti)", "starting_structure": "a calculated one from the Materials Project"}, "values": {"gap_slope_with_pressure_meV_per_GPa": -7.0, "gap_slope_with_log_volume_eV": 0.82, "least_direct_gap_slope_with_log_volume_eV": 0.25, "log_moment_slope_with_log_volume": null, "hydrostatic_bulk_modulus_GPa": 117}, "ground_state": {"method": "r²SCAN+U", "program": "dft", "energy_above_hull_meV_per_atom": 59, "band_gap_eV": 0.47, "band_gap_with_spin_orbit_eV": 0.43, "magnetic_order": "ferromagnetic", "kind_of_order_is_decided_in_this_method": false}, "notes_on_the_results": {"notes": ["With 2% less and more volume (steps of 0.02 in ln V), and the shape and atoms relaxed, in the same magnetic order, the pressure changes by +2.39 and −2.30 GPa, which is a bulk modulus of 117 GPa. Each 1% of volume changes a by 0.26% and c by 0.49%.", "The r²SCAN+U gap changes by −15 meV when squeezed and by +18 meV when stretched, so dE/d ln V is 0.82 eV and dE/dP is −7.0 meV per GPa.", "The least direct gap changes by −4 meV when squeezed and by +6 meV when stretched, so its dE/d ln V is 0.25 eV and its dE/dP is −2.2 meV per GPa.", "The moments are too weak for a slope, at 0.032 μB per atom. From the squeezed cell to the stretched one, the integral of the spin density's size is 0.032, 0.032 and 0.032 μB per atom.", "Its elastic constants didn't settle whether the structure is mechanically stable, and these results are for it with its symmetry kept.", "A slope of under 1 eV in the volume is within the method's error, so even its sign is unsure.", "The remaining notes are on the crystal's structure and ground state.", "The magnetic order is undecided, since the lowest states are too close to rank with confidence. The spins lie 8.6 Å or more apart and hardly couple, so they would be paramagnetic at all but the lowest temperatures."]}, "run_times": {"this_property": ["r²SCAN+U relaxation in a fixed cell, 7 runs (36 atoms, 98 k-points, spin-polarised): from 1.7 min (6 steps) to 3.3 min (9 steps) on 16 vCPUs (AMD EPYC), summing to 17 min.", "r²SCAN+U single point with band energies, 3 runs (36 atoms, 98 k-points, spin-polarised): from 60 s (bands at 32 k-points) to 63 s (bands at 34 k-points) on 16 vCPUs (AMD EPYC), summing to 3.0 min.", "Together these used 5.2 vCPU-hours."]}}